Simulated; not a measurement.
{"formula": "LiBF4", "space_group": "P3_121", "property": "orbital make-up of the electronic states", "method": {"name": "r²SCAN, with Löwdin's projections of the states", "program": "our DFT code", "known_error": "In our tests on 61 crystals, our DFT code and VASP agreed within 0.05 eV on a centre and 1 point on a share nine times in ten, but another choice of orbitals often changes a share by 10 to 60% of itself, and typically moves a centre by 0.1 eV, or by 0.3 for an early metal's d and 0.7 for a metal's p."}, "notes": ["Our DFT code projects the states on free atoms' orbitals, made orthogonal by Löwdin's method, and our own script averages over energy, so counts and shares are approximate.", "A shell's centre is the mean energy of the middle 80% of its filled states, over all its element's atoms, and its marks are the means around their 10% and 90% points. Its count includes its share of the bonds, so a formally empty shell has one too.", "What a shell has below the lowest energy that is counted, as in the 2s bands of N, O and F, is left out, so its count can be short.", "Energies are from the valence-band top, and states are counted down to −12 eV. A shell may have gaps between its marks, so its centre is a mean and needn't be a level. Weight in a distant band can pull a mark far out, and the centre too.", "The shares of the highest filled and the lowest empty state are means over any states that are degenerate with them. Those within 0.3 eV can differ, since a flatter band nearby can outweigh that state.", "The remaining notes are on the crystal's structure and ground state.", "The gap of a halide in r²SCAN is typically 25 to 35% too narrow, by our tests."], "caution": "Some of these results are doubtful; see the notes after them.", "values": {"filled_shells": {"B 2p": {"electrons_per_atom": 0.8, "centre_eV": -4.07, "lower_mark_eV": -4.3, "upper_mark_eV": -3.2}, "F 2p": {"electrons_per_atom": 5.6, "centre_eV": -1.76, "lower_mark_eV": -4.6, "upper_mark_eV": -0.1}}, "shares_within_0.3_eV_of_the_valence_band_top_percent": {"F 2p": 100}, "shares_within_0.3_eV_of_the_conduction_band_bottom_percent": {"F 2p": 1, "B 2p": 1, "the rest": 98}, "shares_of_the_highest_filled_state_percent": {"F 2p": 100}, "shares_of_the_lowest_empty_state_percent": {"the rest": 100}}, "structure": {"cell": {"a": 4.815, "c": 10.917}, "sites": [["Li", "3a", 0.4557, 0, "1/3"], ["B", "3b", 0.45, 0, "5/6"], ["F", "6c", 0.0889, 0.6628, 0.2657], ["F", "6c", 0.1529, 0.7418, 0.7983]], "relaxed_in": "r²SCAN", "starting_structure": "a measured one from the Crystallography Open Database"}, "ground_state": {"method": "r²SCAN", "program": "our DFT code", "energy_above_hull_meV_per_atom": 5, "magnetic_order": "none"}, "notes_on_the_results": {"notes": ["The rest of the states lies in shells that aren't named, such as most elements' outer s, or in no orbital, as between the atoms. At the conduction-band bottom it is so large that the named shells are a poor description. Most metals' empty p shells aren't projected on, so their neighbours' counts and shares take in part of that weight.", "The remaining notes are on the crystal's structure and ground state.", "The crystal lies 5 meV per atom above another structure of this formula, one from our own calculations in space group Cmcm."]}, "run_times": {"this_property": ["Our DFT code, r²SCAN single point with density of states (18 atoms, 108 k-points, 845-point k-mesh for the density of states): 13 s on 16 vCPUs (AMD EPYC)."]}}